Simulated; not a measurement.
{"formula": "Pd3Pt4Zn2", "space_group": "C2/m", "property": "Bader charges", "method": {"name": "r²SCAN, with Bader's analysis of the density", "program": "our DFT code", "known_error": "In our tests on over 100 crystals, our DFT code's and VASP's mean charges of an element differed by 0.01 e in the median, and by about 0.3 e at most, in perchlorates, where our DFT code's match a calculation with all the electrons."}, "notes": ["Sites are numbered by element in the order of the structure's list, and are given only where an element's atoms differ by 0.05 e or more.", "A Bader charge is not an oxidation state: in a salt it's usually smaller, and in an alloy it also counts how the atoms share the space.", "Our own script averages the atoms' charges, and gives any maximum of the density on a bond between two like atoms of a non-metal or metalloid to those atoms.", "Electrons between the atoms, as in an electride, count as an atom's unless the density has a maximum there.", "The values leave out spin–orbit coupling."], "values": {"mean_charges_e": {"Pd": -0.1, "Pt": -0.23, "Zn": 0.61}, "charges_of_unlike_sites_e": {"Pt1": -0.27, "Pt2": -0.19}, "mean_basin_volumes_Å3": {"Pd": 14.9, "Pt": 16.6, "Zn": 10.8}}, "structure": {"cell": {"a": 14.357, "b": 2.769, "c": 7.356, "beta": 114.65}, "sites": [["Pd", "2a", 0, 0, 0], ["Pd", "4i", 0.1572, 0, 0.7014], ["Pt", "4i", 0.182, 0, 0.3307], ["Pt", "4i", 0.4839, 0, 0.6668], ["Zn", "4i", 0.34, 0, 0.9941]], "relaxed_in": "r²SCAN", "starting_structure": "a calculated one from the Alexandria database"}, "ground_state": {"method": "r²SCAN", "program": "our DFT code", "energy_above_hull_meV_per_atom": 49, "magnetic_order": "none"}, "run_times": {"this_property": ["Our DFT code, r²SCAN single point with Bader charges (9 atoms, 756 k-points): 17 s on 16 vCPUs (AMD EPYC)."]}}